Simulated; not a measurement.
{"formula": "PdAlO2", "space_group": "R-3m", "property": "electric field gradients and quadrupole couplings", "method": {"name": "r²SCAN", "program": "dft", "known_error": "In our tests on 74 crystals, 83 quadrupole couplings of various elements lay typically 10% from the measured ones, and within 25% four times in five, though small ones can be far off."}, "notes": ["The gradients are for atoms at rest. Vzz is the tensor's principal value of largest size. A coupling is the size of eQVzz/h, for the isotope's tabulated quadrupole moment Q (Stone, IAEA, INDC(NDS)-0833, 2021)."], "caution": "Some of these results are doubtful; see the notes after them.", "values": {"sites": {"Pd": {"Vzz_1e21_V_per_m2": null}, "Al": {"Vzz_1e21_V_per_m2": 0.95, "asymmetry": 0.0, "Vzz_axis": "along c", "isotope": "27Al", "quadrupole_coupling_size_MHz": 3.36, "highest_NQR_line_MHz": 1.01}, "O": {"Vzz_1e21_V_per_m2": 5.72, "asymmetry": 0.0, "isotope": "17O", "quadrupole_coupling_size_MHz": 3.54, "highest_NQR_line_MHz": 1.06}}}, "structure": {"cell": {"a": 2.83, "c": 17.925}, "sites": [["Pd", "3a", 0, 0, 0], ["Al", "3b", 0, 0, 0.5], ["O", "6c", 0, 0, 0.1131]], "relaxed_in": "r²SCAN", "starting_structure": "a calculated one from the Alexandria database"}, "ground_state": {"method": "r²SCAN", "program": "dft", "energy_above_hull_meV_per_atom": 0, "magnetic_order": "none"}, "notes_on_the_results": {"notes": ["In 10²¹ V/m², Vzz comes out as +4.27 (asymmetry 0.00) at Pd. That isn't given as a value, since it's what is left of large parts that cancel, on which our codes have disagreed.", "By Löwdin's projections, Al's p orbital along the axis of Vzz holds 0.44 electrons, and the two across it 0.42 each on average. These counts move charge from anions to cations, so they compare only between sites with like neighbours, and to about 0.03 electron. In our tests an imbalance of under 0.2 electron followed the gradient poorly.", "At O, a coarser mesh of k-points may change the gradient by up to a quarter, or by 0.04 × 10²¹ V/m² where it is small."]}, "run_times": {"this_property": ["r²SCAN single point with electric field gradients (4 atoms, 25,600 k-points): 12 s on 16 vCPUs (AMD EPYC).", "r²SCAN single point with electric field gradients (4 atoms, 10,800 k-points): 20 s on 4 vCPUs (AMD EPYC).", "r²SCAN single point (4 atoms, 5,776 k-points): 19 s on 4 vCPUs (AMD EPYC).", "Together these used 5.8 vCPU-minutes."]}}